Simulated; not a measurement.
{"formula": "CsAuCl3", "space_group": "I4/mmm", "property": "relaxed structure and ground state", "method": {"name": "r²SCAN-L", "program": "VASP 6.6.1", "in_general": "The crystal is relaxed with density functional theory in VASP, a plane-wave PAW code, using r²SCAN-L, a meta-GGA functional that takes the density's Laplacian in place of the orbitals' kinetic energy, with spin. DFT starts from a learned potential's guess (PET-MAD or PET-OMat) where that lies near the starting structure, and from the starting structure too where the guess goes far. A few collinear magnetic orders are tried wherever a moment survives, and the relaxation keeps the starting symmetry unless such an order lowers it. All this is at 0 K, for perfectly ordered crystals, without zero-point energy, spin–orbit coupling, a Hubbard U or long-range dispersion forces. VASP gives the energies, forces and stresses, and our own optimiser moves the atoms and the cell, with the stress corrected for the finite cutoff. With moments it converges badly in VASP at these settings. In our tests on 16 small magnets a tenth of its runs failed, and only four crystals had a result after four or more hours on 16 CPUs. Four elements that it doesn't take here converged in it to energies that seem too low by over 0.1 eV per atom, and a compound could do the same.", "caveats": ["In our tests this functional took one or more elements, which it isn't run on, to energies that seem too low by over 0.1 eV per atom. A compound could do the same."]}, "values": {"volume_Å3_per_atom": 30.47, "density_g_per_cm3": 4.75, "formation_energy_eV_per_atom": -1.239, "band_gap_eV": 0.62, "least_direct_gap_eV": 0.65, "magnetic_order": "none"}, "structure": {"cell": {"a": 7.459, "c": 10.954}, "sites": [["Cs", "4d", 0, 0.5, 0.25], ["Au", "2a", 0, 0, 0], ["Au", "2b", 0, 0, 0.5], ["Cl", "4e", 0, 0, 0.2123], ["Cl", "8h", 0.2766, 0.2766, 0]], "relaxed_in": "r²SCAN-L", "starting_structure": "a measured one from the Crystallography Open Database", "before_relaxation": {"space_group": "I4/mmm", "cell": {"a": 7.49, "c": 10.87}, "sites": [["Cs", "4d", 0, 0.5, 0.25], ["Au", "2a", 0, 0, 0], ["Au", "2b", 0, 0, 0.5], ["Cl", "4e", 0, 0, 0.212], ["Cl", "8h", 0.272, 0.272, 0]]}}, "measured": ["Measured at an unlisted temperature: a = 7.490 Å and c = 10.870 Å (Elliott and Pauling, Journal of the American Chemical Society, 1938; COD 1010201). Cells that old were often given in kX units, and so may be 0.2% too short. The relaxed volume is 0.1% smaller. In the measured cell, the relaxed fractional coordinates put every atom within 0.05 Å of its measured place."], "notes_on_the_results": {"notes": ["Relaxed CsAuCl₃: space group I4/mmm, 10 atoms in the primitive cell, 30.47 Å³ per atom, 4.75 g/cm³", "Neighbours: Cs has 12 Cl (4 at 3.75 and 8 at 3.81 Å) [CsCl₁₂ cuboctahedron]. Au1 has 6 Cl (2 at 2.32 and 4 at 2.92 Å, the nearest two 180° apart). Au2 has 6 Cl (4 at 2.36 and 2 at 3.15 Å) [AuCl₄ square]. Cl1 has 2 Au at 2.32 and 3.15 Å (180° apart) and 4 Cs at 3.75 Å. Cl2 has 2 Au at 2.36 and 2.92 Å (180° apart) and 4 Cs at 3.81 Å.", "Formation energy: −1.239 eV per atom, from bcc Cs (space group Im-3m), fcc Au (space group Fm-3m) and Cl₂ molecules.", "Magnetism: no moments survive from a start with parallel spins.", "Band gap (r²SCAN-L): 0.62 eV, indirect, from a point near k = (0.4, 0, 0) to a point near k = (0.5, 0, 0). At their nearest, the two edges' k-points lie 0.09 Å⁻¹ apart. The least direct gap is 0.65 eV, at a point near k = (0.45, 0, 0.04). Here k is in the reciprocal axes of the conventional cell."]}, "run_times": {"this_calculation": ["VASP, r²SCAN-L single point, 3 runs (10 atoms): from 2.7 min (16 k-points, spin-polarised, light settings) to 5.8 min (4×4×4 k-mesh) on 4 vCPUs (AMD EPYC), summing to 14 min.", "The learned potential PET-OMat, finite-difference Hessian to precondition DFT's relaxation (10 atoms): 12 s on 4 vCPUs (Intel Xeon).", "VASP, r²SCAN-L relaxation (10 atoms, 75 k-points, 3 steps): 4.0 min on 16 vCPUs (AMD EPYC).", "VASP, r²SCAN-L single point with band energies (10 atoms, 75 k-points, bands at 121 k-points): 3.2 min on 16 vCPUs (Intel Xeon).", "Together these used 2.9 vCPU-hours."]}}